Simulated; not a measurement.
{"material": "amorphous TeO₂", "defect": "F in place of O", "method": "These results are calculated by density functional theory, in the hybrid HSE06 unless a key names another functional. The film is modelled by 6 periodic cells, with no surface, which were chosen from 8 for a low energy and a wide gap. First the learned potential PET-MAD-S 1.6 quenched them from the melt at about 50 K/ps, with springs to keep hot anions from pairing. r²SCAN then aged each by keeping whichever of over 100 local disturbances lowered it, and r²SCAN+rVV10 relaxed it to zero stress. Plain r²SCAN then relaxed its atoms once more. Each site is a random O atom of a cell. The film only relaxes about the defect, and isn't melted or annealed with it, so an impurity that was there during growth may be bonded otherwise. Our plane-wave PAW DFT code relaxed each charge at fixed volume and spin, first in r²SCAN (500 eV) from distorted starts and from the neighbouring charges' structures, and then in HSE06 (450 eV) from the best of those, at Γ. Spin–orbit coupling and zero-point motion are left out. Charged cells have Kumagai and Oba's correction, and vertical levels that of Gake et al., both in our own code, with the film's dielectric constants from perturbation theory in r²SCAN, at Γ in one to three of its cells.", "known_error": "In our tests, mostly on vacancies, H and main-group guests in oxides and nitrides, a site's thermodynamic level in HSE06 moved by 0.05 eV in VASP at the same structures (root mean square), by 0.2 in a cell four times as large, and by 0.2 with 60% more starts, which moved a mean of six sites by 0.1. Most hardly moved, and a few by 1 eV or more. Those starts moved HSE06's vertical levels by 0.4 eV, and formation energies in both HSE06 and r²SCAN by 0.2, apart from two sites in Si₃N₄. Where we compared them, HSE06's gaps of such cells lay from about 1.5 eV under measured ones (SiO₂ and AlN) to about 1 over (Nb₂O₅), so whether a level near an edge is in a real film's gap isn't settled.", "check_against_measurements": "In HSE06, eleven vertical levels in amorphous oxides were 0.9 eV from measured absorption, photoemission and detrapping energies (root mean square), which misses our bar of 0.6, though an absorption also has the attraction that these leave out. The error in a change was 1.2 eV, against 2.1 for predicting none. HSE06's thermodynamic levels in two silicate glasses failed against redox potentials in melts: under 80% of pairs were in order, and changes were worse than predicting none. A melt compensates each charge and these cells don't, and the errors follow the defect's charge, by about 1 eV for each unit.", "definitions": "A level is the Fermi level at which two relaxed charges are equal in energy, whatever barrier lies between them. A vertical level keeps the atoms of its first charge, and has no attraction between electron and hole. Each method's edges are its own highest filled and lowest empty levels of the same cell with nothing added. They can be tail states, and they and the film's own traps can lie on the miscoordinated atoms that a fast quench leaves. U is the level at which a charge gains an electron less that at which it loses one. It is given only at sites where every carrier is on or beside the defect, so its mean needn't be the difference of the mean levels. A carrier counts as spread if under about half of it lies in a sphere of 15 atoms' volume. So small a cell can't hold a shallow, hydrogen-like state. A state with no unpaired electron is spin-restricted. Each method has its own state of each charge, which is the lowest that it found, except that one with a spread carrier has to be 0.7 eV lower to count, and one with a carrier trapped elsewhere 0.5 eV. Charges that weren't tried can be lower, as the film itself can trap further carriers. A bond is any contact within 0.45 Å of the covalent radii's sum that no third atom bridges at over 80°. Formation energies have the Fermi level at the method's own valence edge, and exchange atoms with F₂ molecules and O₂ molecules. They leave out what the glass itself gained, where undoing the defect shows a gain. An atom's spin or share is that in its Voronoi cell.", "charges_tried": ["+1", "0", "−1"], "site": "3 of 6", "place_angstrom": [3.46, 1.34, 4.48], "bonds_of_the_O_that_was_there_in_r2scan": "Te at 1.84, Te at 2.26 Å", "the_host_cells_atoms_by_number_of_bonds_in_r2scan": {"O": {"1": 4, "2": 59, "3": 5}, "Te": {"3": 6, "4": 21, "5": 7}}, "structure_before_relaxing_made_from_the_r2scan_host": {"lattice_angstrom": [[11.689, 0.413, 0.108], [0.408, 12.159, -0.186], [0.103, -0.189, 11.283]], "positions_angstrom": {"O1": [3.26, 4.94, 6.33], "O2": [4.18, 8.96, 10.59], "O3": [10.74, 4.18, 10.02], "O4": [5.55, 7.62, 1.23], "O5": [5.64, 3.93, 7.05], "O6": [0.35, 11.66, 9.03], "O7": [6.47, 4.13, 11.32], "O8": [8.82, 3.0, 3.57], "O9": [9.01, 12.42, 3.95], "O10": [1.46, 7.11, 0.15], "O11": [7.77, 5.45, 6.95], "O12": [10.88, 8.06, 4.29], "O13": [7.81, 9.71, 9.44], "O14": [1.95, 4.43, 10.61], "O15": [10.85, 7.01, 6.99], "O16": [8.89, 3.19, 0.95], "O17": [8.99, 0.51, 8.38], "O18": [0.44, 1.87, 5.2], "O19": [8.43, 5.95, 0.67], "O20": [6.99, 1.53, 10.5], "O21": [9.34, 10.75, 6.12], "O22": [8.94, 6.04, 4.64], "O23": [3.32, 7.07, 8.17], "O24": [5.22, 1.36, 7.02], "O25": [9.99, 0.0, 0.33], "O26": [1.69, 9.09, 3.88], "O27": [10.62, 7.76, 0.66], "O28": [4.15, 11.23, 5.41], "O29": [8.18, 9.56, 4.22], "O30": [6.61, 2.47, 1.99], "O31": [1.73, 1.72, 9.94], "O32": [3.09, 8.32, 1.69], "O33": [6.19, 5.41, 9.15], "O34": [1.6, 1.04, 2.68], "O35": [4.72, 3.92, 3.41], "O36": [8.31, 3.49, 9.14], "O37": [-0.43, -0.4, 6.59], "O38": [5.25, 12.32, 0.53], "O39": [4.53, 6.67, 3.9], "O40": [9.64, 10.31, 2.04], "O41": [8.12, 8.68, 0.53], "O42": [9.12, 7.38, 9.28], "O43": [6.41, 10.2, 6.38], "O44": [9.87, 3.98, 5.93], "O45": [3.16, 2.78, 8.02], "O46": [11.67, 6.57, 9.51], "O47": [6.04, 2.11, 4.54], "O48": [1.32, 6.47, 2.78], "O49": [2.12, 3.72, 2.27], "O50": [3.59, 11.19, 2.5], "O51": [4.33, 10.13, 8.07], "O52": [3.75, 5.55, 1.47], "O53": [4.48, 1.19, 9.74], "O54": [6.17, 12.07, 3.06], "O55": [6.7, 7.77, 7.94], "O56": [1.02, 9.96, -0.29], "O57": [2.28, 9.59, 6.5], "O58": [5.37, 9.34, 3.53], "O59": [10.89, 2.61, 7.91], "O60": [13.44, 7.4, 5.84], "O61": [10.43, 5.86, 2.52], "O62": [10.73, 1.4, 2.59], "O63": [6.58, 7.69, 5.28], "O64": [7.82, 2.35, 6.4], "O65": [0.48, 2.58, 0.81], "O66": [7.73, 11.53, 0.38], "O67": [3.0, 11.38, 9.91], "Te68": [7.51, 4.32, 1.57], "Te69": [2.09, 5.96, 7.38], "Te70": [4.98, 1.97, 2.93], "Te71": [4.38, 9.57, 6.23], "Te72": [6.7, 0.92, 5.91], "Te73": [9.26, 10.42, 0.15], "Te74": [0.16, 5.71, -0.1], "Te75": [0.6, 11.78, -0.38], "Te76": [10.84, 6.19, 4.36], "Te77": [8.11, 4.29, 5.34], "Te78": [9.74, 10.68, 4.1], "Te79": [10.57, 11.31, 7.82], "Te80": [9.13, 7.36, 1.74], "Te81": [5.95, 5.99, 7.35], "Te82": [7.79, 8.96, 6.11], "Te83": [2.77, 12.04, 4.05], "Te84": [2.89, 9.55, 9.37], "Te85": [10.13, 6.02, 8.36], "Te86": [2.26, 3.03, 0.23], "Te87": [6.46, 3.32, 9.58], "Te88": [9.98, 2.54, 9.64], "Te89": [4.12, 3.04, 6.4], "Te90": [8.81, 1.54, 2.38], "Te91": [10.5, 1.92, 6.14], "Te92": [3.95, 7.2, 0.35], "Te93": [7.35, 7.98, 9.83], "Te94": [6.05, 7.59, 3.32], "Te95": [1.2, 8.15, 1.98], "Te96": [6.43, 12.06, 10.26], "Te97": [5.39, 10.77, 1.97], "Te98": [0.35, 2.43, 2.8], "Te99": [0.9, 8.7, 5.53], "Te100": [2.93, 0.85, 8.75], "Te101": [3.2, 5.15, 3.25], "F102": [3.46, 1.34, 4.48]}}, "gap_in_hse06_ev": 3.94, "gap_in_r2scan_ev": 3.1, "levels": [{"charges": "+1/0", "above_valence_edge_in_hse06_ev": 2.9, "below_conduction_edge_in_hse06_ev": 1.04, "above_valence_edge_in_r2scan_ev": 2.45, "notes_on_hse06": ["Here the spin changes on the atoms beside the F, and hardly on the F itself."]}, {"charges": "0/−1", "above_valence_edge_in_hse06_ev": 1.81, "below_conduction_edge_in_hse06_ev": 2.13, "above_valence_edge_in_r2scan_ev": 1.38, "notes_on_hse06": ["Here the spin changes on the atoms beside the F, and hardly on the F itself."]}, {"charges": "+1/−1", "above_valence_edge_in_hse06_ev": 2.35, "below_conduction_edge_in_hse06_ev": 1.59, "above_valence_edge_in_r2scan_ev": 1.92}], "vertical_levels": [{"from_charge": "0", "to_charge": "+1", "above_valence_edge_in_hse06_ev": -0.03, "below_conduction_edge_in_hse06_ev": 3.97, "notes_on_hse06": ["Here it lies within the valence band."]}, {"from_charge": "0", "to_charge": "−1", "above_valence_edge_in_hse06_ev": 2.64, "below_conduction_edge_in_hse06_ev": 1.3}, {"from_charge": "−1", "to_charge": "0", "above_valence_edge_in_hse06_ev": 1.04, "below_conduction_edge_in_hse06_ev": 2.9}], "u_by_charge_in_hse06_ev": {"0": -1.09}, "states_in_hse06": [{"charge": "+1", "unpaired_electrons": 0, "lowest_of_the_charges_tried_at_fermi_levels": "below 2.35 eV", "formation_energy_in_hse06_ev": -3.0, "formation_energy_in_r2scan_ev": -2.48, "correction_included_in_hse06_ev": 0.06, "bonds_of_the_added_F": "Te at 1.91 Å", "unpaired_electrons_tried_in_either_method": [0], "starts": {"HSE06": 1, "r²SCAN": 11}, "largest_force_ev_per_angstrom": 0.048, "relaxed_positions_of_atoms_that_moved_over_0.15_angstrom": {"O28": [3.98, 11.13, 5.32], "O35": [4.78, 3.95, 3.28], "Te83": [2.58, 11.8, 4.06], "F102": [3.18, 1.18, 4.73]}}, {"charge": "0", "unpaired_electrons": 1, "carriers": "on or beside the defect", "formation_energy_in_hse06_ev": -0.1, "formation_energy_in_r2scan_ev": -0.04, "bonds_of_the_added_F": "Te at 1.93 Å", "atoms_with_most_spin": [{"atom": "Te83", "spin": 0.63, "from_the_added_atom_angstrom": 1.9, "bonds": "F at 1.93, O at 2.03, O at 2.13 Å"}], "other_minima": [{"uncorrected_energy_over_this_in_hse06_ev": 0.17, "unpaired_electrons": 1}], "unpaired_electrons_tried_in_either_method": [1], "starts": {"HSE06": 2, "r²SCAN": 14}, "largest_force_ev_per_angstrom": 0.019, "relaxed_positions_of_atoms_that_moved_over_0.15_angstrom": {"O1": [2.53, 4.29, 5.78], "O2": [4.0, 8.5, 10.74], "O3": [11.07, 4.22, 10.18], "O4": [5.63, 7.29, 1.15], "O5": [5.17, 4.04, 6.71], "O6": [0.26, 11.73, 9.37], "O8": [9.1, 3.12, 3.61], "O11": [7.43, 5.35, 6.89], "O12": [10.48, 8.05, 4.15], "O13": [7.54, 9.83, 9.11], "O14": [1.93, 4.29, 10.98], "O15": [10.96, 6.92, 7.07], "O16": [9.1, 3.47, 0.71], "O17": [9.15, 0.34, 8.44], "O18": [0.28, 2.2, 5.44], "O19": [8.41, 6.28, 0.24], "O20": [7.19, 1.66, 10.35], "O21": [9.85, 10.92, 6.03], "O22": [8.69, 6.02, 4.64], "O23": [3.09, 6.15, 7.94], "O24": [5.39, 1.33, 7.4], "O25": [10.7, -0.26, 0.88], "O26": [1.6, 8.73, 3.94], "O27": [10.67, 7.94, 0.61], "O28": [3.47, 11.48, 6.52], "O29": [8.02, 9.93, 4.33], "O30": [6.92, 2.16, 2.38], "O31": [2.11, 1.65, 10.26], "O32": [3.13, 7.61, 1.91], "O33": [5.81, 5.61, 9.03], "O34": [1.89, 1.44, 3.55], "O35": [4.38, 3.69, 4.02], "O36": [8.54, 3.71, 9.32], "O37": [-0.13, 0.0, 6.86], "O38": [5.75, 11.88, -0.46], "O39": [4.99, 6.41, 3.82], "O40": [9.55, 10.05, 1.77], "O41": [8.19, 8.9, 0.02], "O42": [9.12, 7.66, 8.99], "O43": [6.07, 10.38, 6.47], "O44": [9.67, 4.07, 6.09], "O45": [2.95, 2.68, 7.81], "O47": [5.72, 1.33, 4.72], "O48": [0.72, 6.36, 2.61], "O49": [2.03, 3.86, 2.5], "O50": [3.63, 11.26, 1.32], "O51": [4.24, 9.2, 8.12], "O52": [4.06, 5.09, 1.59], "O53": [4.61, 2.58, 10.04], "O54": [6.28, 11.74, 2.31], "O55": [6.73, 7.81, 7.68], "O56": [1.14, 9.7, -0.36], "O57": [2.0, 9.24, 6.62], "O58": [5.12, 9.33, 3.02], "O59": [10.82, 2.83, 8.1], "O60": [13.27, 7.03, 5.77], "O61": [9.82, 5.92, 2.3], "O62": [10.97, 1.31, 3.21], "O63": [6.35, 8.02, 5.19], "O64": [7.67, 2.41, 6.44], "O65": [0.7, 2.23, 1.21], "O66": [8.51, 11.82, -0.17], "O67": [2.82, 10.84, 9.56], "Te68": [7.85, 4.72, 1.22], "Te69": [1.68, 5.36, 7.15], "Te70": [5.35, 1.36, 2.85], "Te71": [4.03, 9.71, 6.33], "Te72": [6.76, 0.82, 6.28], "Te73": [9.96, 10.57, 0.02], "Te75": [1.27, 11.6, -0.4], "Te76": [10.53, 6.2, 4.02], "Te77": [7.96, 4.33, 5.33], "Te79": [10.98, 11.41, 7.86], "Te80": [9.02, 7.83, 1.43], "Te81": [5.63, 6.01, 7.26], "Te82": [7.44, 9.11, 6.25], "Te83": [2.31, 12.39, 4.99], "Te84": [2.71, 8.95, 9.45], "Te86": [2.39, 2.98, 0.68], "Te88": [10.02, 2.73, 9.94], "Te89": [3.88, 2.93, 6.01], "Te90": [9.07, 1.57, 2.61], "Te91": [10.36, 2.16, 6.41], "Te92": [4.01, 6.74, 0.4], "Te93": [7.35, 8.06, 9.65], "Te94": [6.1, 7.75, 3.19], "Te95": [1.23, 7.99, 1.91], "Te96": [7.33, 11.91, 9.71], "Te97": [5.24, 10.5, 1.19], "Te98": [0.37, 2.5, 3.18], "Te99": [0.74, 8.33, 5.53], "Te100": [3.55, 1.38, 9.06], "Te101": [3.37, 5.16, 3.36], "F102": [3.5, -0.29, 4.24]}}, {"charge": "−1", "unpaired_electrons": 0, "carriers": "on or beside the defect", "lowest_of_the_charges_tried_at_fermi_levels": "above 2.35 eV", "formation_energy_in_hse06_ev": 1.71, "formation_energy_in_r2scan_ev": 1.35, "correction_included_in_hse06_ev": 0.11, "bonds_of_the_added_F": "Te at 1.97 Å", "other_minima": [{"uncorrected_energy_over_this_in_hse06_ev": -0.32, "unpaired_electrons": 0, "carriers": "some trapped elsewhere in the film"}], "unpaired_electrons_tried_in_either_method": [0, 2], "starts": {"HSE06": 2, "r²SCAN": 23}, "largest_force_ev_per_angstrom": 0.035, "relaxed_positions_of_atoms_that_moved_over_0.15_angstrom": {"O1": [2.52, 4.2, 5.78], "O2": [3.98, 8.55, 10.77], "O3": [11.04, 4.23, 10.18], "O4": [5.63, 7.34, 1.14], "O5": [5.1, 4.1, 6.79], "O6": [0.25, 11.77, 9.38], "O8": [9.0, 3.13, 3.6], "O11": [7.37, 5.39, 6.89], "O12": [10.41, 8.06, 4.11], "O13": [7.58, 9.86, 9.1], "O14": [1.92, 4.29, 10.93], "O16": [9.06, 3.48, 0.72], "O17": [9.12, 0.32, 8.44], "O18": [0.17, 2.29, 5.38], "O19": [8.37, 6.29, 0.24], "O20": [7.22, 1.68, 10.31], "O21": [9.91, 10.93, 6.0], "O22": [8.62, 6.03, 4.61], "O23": [3.08, 6.07, 7.94], "O24": [5.36, 1.33, 7.39], "O25": [10.68, -0.25, 0.87], "O26": [1.63, 8.67, 3.93], "O27": [10.66, 7.93, 0.58], "O28": [3.54, 11.46, 6.59], "O29": [8.02, 9.96, 4.32], "O30": [6.85, 2.19, 2.32], "O31": [2.1, 1.61, 10.25], "O32": [3.12, 7.62, 1.91], "O33": [5.78, 5.66, 9.06], "O34": [1.82, 1.47, 3.46], "O35": [4.4, 3.67, 3.92], "O36": [8.51, 3.77, 9.34], "O37": [-0.16, 0.11, 6.88], "O38": [5.74, 11.87, -0.51], "O39": [5.01, 6.42, 3.81], "O40": [9.54, 10.06, 1.75], "O41": [8.18, 8.92, 0.01], "O42": [9.12, 7.66, 9.0], "O43": [6.09, 10.38, 6.49], "O44": [9.6, 4.11, 6.08], "O45": [2.97, 2.64, 7.85], "O47": [5.82, 1.39, 4.7], "O48": [0.68, 6.37, 2.61], "O49": [2.01, 3.94, 2.44], "O50": [3.63, 11.28, 1.33], "O51": [4.24, 9.16, 8.13], "O52": [4.08, 5.12, 1.55], "O53": [4.62, 2.53, 10.07], "O54": [6.27, 11.78, 2.3], "O55": [6.76, 7.86, 7.68], "O56": [1.11, 9.72, -0.37], "O57": [2.0, 9.2, 6.64], "O58": [5.11, 9.36, 3.03], "O59": [10.76, 2.89, 8.08], "O60": [13.28, 6.99, 5.77], "O61": [9.79, 5.91, 2.28], "O62": [10.88, 1.34, 3.16], "O63": [6.36, 8.04, 5.19], "O64": [7.64, 2.44, 6.51], "O65": [0.64, 2.28, 1.15], "O66": [8.49, 11.83, -0.19], "O67": [2.8, 10.85, 9.55], "Te68": [7.82, 4.74, 1.24], "Te69": [1.67, 5.3, 7.12], "Te70": [5.29, 1.4, 2.87], "Te71": [4.05, 9.71, 6.34], "Te72": [6.76, 0.83, 6.29], "Te73": [9.95, 10.58, 0.0], "Te75": [1.24, 11.61, -0.39], "Te76": [10.48, 6.21, 4.0], "Te77": [7.89, 4.36, 5.34], "Te79": [11.0, 11.45, 7.85], "Te80": [9.01, 7.85, 1.41], "Te81": [5.54, 5.99, 7.28], "Te82": [7.46, 9.11, 6.25], "Te83": [2.4, 12.51, 5.05], "Te84": [2.7, 8.96, 9.46], "Te86": [2.35, 2.99, 0.68], "Te88": [9.98, 2.75, 9.92], "Te89": [3.87, 2.85, 6.08], "Te90": [8.98, 1.6, 2.59], "Te91": [10.31, 2.19, 6.39], "Te92": [4.01, 6.77, 0.4], "Te93": [7.33, 8.09, 9.61], "Te94": [6.11, 7.78, 3.19], "Te95": [1.22, 8.0, 1.93], "Te96": [7.32, 11.91, 9.68], "Te97": [5.23, 10.52, 1.22], "Te98": [0.31, 2.49, 3.17], "Te99": [0.77, 8.31, 5.53], "Te100": [3.56, 1.32, 9.1], "Te101": [3.39, 5.12, 3.33], "F102": [3.64, -0.11, 4.27]}}]}